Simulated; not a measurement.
{"series": "A metal's adatom takes a ligand from the terrace and desorbs (the metal and its face: Cu on Cu(111); the atoms of that element that it already has: 0; its other ligands, which are O atoms: 0; the atoms of that element on the cell's terrace: 1)", "what_changes": "the element that it takes", "about": "These values are gathered from the members' own records, and the series may have further members that aren't given here. A pair of members is compared in the methods that have both. The methods disagree on it if two put it in opposite orders, each by more than any stated margin, and it's otherwise too close to tell if one is within that margin. Signs are counted likewise. A percentage is null where the mean size is within the margin. Agreement between methods doesn't show that they're right.", "quantities": [{"quantity": "the barrier to the ligand's uptake, from the lowest earlier minimum, in eV", "methods_and_checks": ["Plane-wave PAW DFT on slabs in the DFT code, with no zero-point terms. A learned potential proposed the structures, r²SCAN+rVV10 converged them, and any other method is a single point on those. This sort of step hasn't been checked against measurements. In a related check of 14 measured bonds of H, O, Cl and I atoms to metals, r²SCAN+rVV10 overbound by a mean 12% (28% in the four with a halogen), where RPBE erred by 5%. RPBE has no dispersion term, so can put a state that dispersion binds, as it does a large adsorbed molecule, far too high. The methods' agreement is therefore also counted without it. Each member's path starts from just one arrangement. So a difference of several tenths of an eV, or as much as a barrier itself, may only reflect the side from which the ligand comes, or a missed path."], "members": [{"member": "H", "note": "One of its adsorbed product's ligands still sits in a hollow of the terrace. The barrier counts from before a move of 2.6 Å to the path's start, whose own saddle wasn't located.", "r²SCAN+rVV10": 0.23, "rev-vdW-DF2": 0.24, "RPBE": 0.24}, {"member": "F", "r²SCAN+rVV10": 0.16, "rev-vdW-DF2": 0.13, "RPBE": 0.1}, {"member": "Cl", "note": "The barrier counts from before a move of 1.5 Å to the path's start, whose own saddle wasn't located. ", "r²SCAN+rVV10": 0.14, "rev-vdW-DF2": 0.11, "RPBE": 0.08}, {"member": "Br", "r²SCAN+rVV10": 0.11, "rev-vdW-DF2": 0.1, "RPBE": 0.09}, {"member": "I", "note": "The barrier counts from before a move of 1.4 Å to the path's start, whose own saddle wasn't located.", "r²SCAN+rVV10": 0.04, "rev-vdW-DF2": 0.04, "RPBE": 0.03}], "agreement": {"margin": 0.03, "all methods but RPBE": {"on_each_member's_sign": {"agree": 5, "disagree": 0}, "on_each_pair's_order": {"agree": 7, "disagree": 0, "too_close_to_tell": 3}}, "all methods": {"on_each_member's_sign": {"agree": 4, "disagree": 0, "too_close_to_tell": 1}, "on_each_pair's_order": {"agree": 7, "disagree": 0, "too_close_to_tell": 3}}, "rev-vdW-DF2 against r²SCAN+rVV10": {"on_each_member's_sign": {"agree": 5, "disagree": 0}, "on_each_pair's_order": {"agree": 7, "disagree": 0, "too_close_to_tell": 3}, "mean_difference": -0.012, "mean_absolute_difference_as_percent_of_the_mean_size": 11.8, "mean_absolute_difference_in_changes_between_members_as_percent_of_their_mean_size": 25.6}, "RPBE against r²SCAN+rVV10": {"on_each_member's_sign": {"agree": 4, "disagree": 0, "too_close_to_tell": 1}, "on_each_pair's_order": {"agree": 7, "disagree": 0, "too_close_to_tell": 3}, "mean_difference": -0.028, "mean_absolute_difference_as_percent_of_the_mean_size": 23.5, "mean_absolute_difference_in_changes_between_members_as_percent_of_their_mean_size": 44.2}}}, {"quantity": "the reaction energy of the ligand's uptake, to the lowest adsorbed product found, in eV", "methods_and_checks": ["Plane-wave PAW DFT on slabs in the DFT code, with no zero-point terms. A learned potential proposed the structures, r²SCAN+rVV10 converged them, and any other method is a single point on those. This sort of step hasn't been checked against measurements. In a related check of 14 measured bonds of H, O, Cl and I atoms to metals, r²SCAN+rVV10 overbound by a mean 12% (28% in the four with a halogen), where RPBE erred by 5%. RPBE has no dispersion term, so can put a state that dispersion binds, as it does a large adsorbed molecule, far too high. The methods' agreement is therefore also counted without it."], "members": [{"member": "H", "note": "One of its adsorbed product's ligands still sits in a hollow of the terrace.", "r²SCAN+rVV10": 0.21, "rev-vdW-DF2": 0.23, "RPBE": 0.24}, {"member": "F", "r²SCAN+rVV10": -0.02, "rev-vdW-DF2": -0.06, "RPBE": -0.15}, {"member": "Cl", "r²SCAN+rVV10": -0.06, "rev-vdW-DF2": -0.08, "RPBE": -0.18}, {"member": "Br", "r²SCAN+rVV10": -0.07, "rev-vdW-DF2": -0.08, "RPBE": -0.17}, {"member": "I", "r²SCAN+rVV10": -0.1, "rev-vdW-DF2": -0.08, "RPBE": -0.11}], "agreement": {"margin": 0.03, "all methods but RPBE": {"on_each_member's_sign": {"agree": 4, "disagree": 0, "too_close_to_tell": 1}, "on_each_pair's_order": {"agree": 4, "disagree": 0, "too_close_to_tell": 6}}, "all methods": {"on_each_member's_sign": {"agree": 4, "disagree": 0, "too_close_to_tell": 1}, "on_each_pair's_order": {"agree": 4, "disagree": 2, "too_close_to_tell": 4}}, "rev-vdW-DF2 against r²SCAN+rVV10": {"on_each_member's_sign": {"agree": 4, "disagree": 0, "too_close_to_tell": 1}, "on_each_pair's_order": {"agree": 4, "disagree": 0, "too_close_to_tell": 6}, "mean_difference": -0.006, "mean_absolute_difference_as_percent_of_the_mean_size": 23.9, "mean_absolute_difference_in_changes_between_members_as_percent_of_their_mean_size": 23.9}, "RPBE against r²SCAN+rVV10": {"on_each_member's_sign": {"agree": 4, "disagree": 0, "too_close_to_tell": 1}, "on_each_pair's_order": {"agree": 4, "disagree": 2, "too_close_to_tell": 4}, "mean_difference": -0.066, "mean_absolute_difference_as_percent_of_the_mean_size": 84.8, "mean_absolute_difference_in_changes_between_members_as_percent_of_their_mean_size": 64.2}}}, {"quantity": "the desorption energy of the lowest adsorbed product found, in eV", "methods_and_checks": ["Plane-wave PAW DFT on slabs in the DFT code, with no zero-point terms. A learned potential proposed the structures, r²SCAN+rVV10 converged them, and any other method is a single point on those. This sort of step hasn't been checked against measurements. In a related check of 14 measured bonds of H, O, Cl and I atoms to metals, r²SCAN+rVV10 overbound by a mean 12% (28% in the four with a halogen), where RPBE erred by 5%. RPBE has no dispersion term, so can put a state that dispersion binds, as it does a large adsorbed molecule, far too high. The methods' agreement is therefore also counted without it."], "members": [{"member": "H", "note": "One of its adsorbed product's ligands still sits in a hollow of the terrace.", "r²SCAN+rVV10": 2.64, "rev-vdW-DF2": 2.09, "RPBE": 1.53}, {"member": "F", "r²SCAN+rVV10": 2.9, "rev-vdW-DF2": 2.37, "RPBE": 1.71}, {"member": "Cl", "r²SCAN+rVV10": 2.91, "rev-vdW-DF2": 2.41, "RPBE": 1.62}, {"member": "Br", "r²SCAN+rVV10": 2.99, "rev-vdW-DF2": 2.48, "RPBE": 1.67}, {"member": "I", "r²SCAN+rVV10": 3.11, "rev-vdW-DF2": 2.58, "RPBE": 1.66}], "agreement": {"margin": 0.03, "all methods but RPBE": {"on_each_member's_sign": {"agree": 5, "disagree": 0}, "on_each_pair's_order": {"agree": 9, "disagree": 0, "too_close_to_tell": 1}}, "all methods": {"on_each_member's_sign": {"agree": 5, "disagree": 0}, "on_each_pair's_order": {"agree": 6, "disagree": 3, "too_close_to_tell": 1}}, "rev-vdW-DF2 against r²SCAN+rVV10": {"on_each_member's_sign": {"agree": 5, "disagree": 0}, "on_each_pair's_order": {"agree": 9, "disagree": 0, "too_close_to_tell": 1}, "mean_difference": -0.524, "mean_absolute_difference_as_percent_of_the_mean_size": 18.0, "mean_absolute_difference_in_changes_between_members_as_percent_of_their_mean_size": 11.7}, "RPBE against r²SCAN+rVV10": {"on_each_member's_sign": {"agree": 5, "disagree": 0}, "on_each_pair's_order": {"agree": 6, "disagree": 2, "too_close_to_tell": 2}, "mean_difference": -1.27, "mean_absolute_difference_as_percent_of_the_mean_size": 43.7, "mean_absolute_difference_in_changes_between_members_as_percent_of_their_mean_size": 78.6}}}, {"quantity": "the reaction energy, to the product in the gas, in eV", "methods_and_checks": ["Plane-wave PAW DFT on slabs in the DFT code, with no zero-point terms. A learned potential proposed the structures, r²SCAN+rVV10 converged them, and any other method is a single point on those. This sort of step hasn't been checked against measurements. In a related check of 14 measured bonds of H, O, Cl and I atoms to metals, r²SCAN+rVV10 overbound by a mean 12% (28% in the four with a halogen), where RPBE erred by 5%. RPBE has no dispersion term, so can put a state that dispersion binds, as it does a large adsorbed molecule, far too high. The methods' agreement is therefore also counted without it."], "members": [{"member": "H", "note": "One of its adsorbed product's ligands still sits in a hollow of the terrace.", "r²SCAN+rVV10": 2.85, "rev-vdW-DF2": 2.32, "RPBE": 1.77}, {"member": "F", "r²SCAN+rVV10": 2.88, "rev-vdW-DF2": 2.31, "RPBE": 1.56}, {"member": "Cl", "r²SCAN+rVV10": 2.85, "rev-vdW-DF2": 2.32, "RPBE": 1.44}, {"member": "Br", "r²SCAN+rVV10": 2.92, "rev-vdW-DF2": 2.4, "RPBE": 1.5}, {"member": "I", "r²SCAN+rVV10": 3.02, "rev-vdW-DF2": 2.5, "RPBE": 1.55}], "agreement": {"margin": 0.03, "all methods but RPBE": {"on_each_member's_sign": {"agree": 5, "disagree": 0}, "on_each_pair's_order": {"agree": 7, "disagree": 0, "too_close_to_tell": 3}}, "all methods": {"on_each_member's_sign": {"agree": 5, "disagree": 0}, "on_each_pair's_order": {"agree": 3, "disagree": 3, "too_close_to_tell": 4}}, "rev-vdW-DF2 against r²SCAN+rVV10": {"on_each_member's_sign": {"agree": 5, "disagree": 0}, "on_each_pair's_order": {"agree": 7, "disagree": 0, "too_close_to_tell": 3}, "mean_difference": -0.534, "mean_absolute_difference_as_percent_of_the_mean_size": 18.4, "mean_absolute_difference_in_changes_between_members_as_percent_of_their_mean_size": 26.8}, "RPBE against r²SCAN+rVV10": {"on_each_member's_sign": {"agree": 5, "disagree": 0}, "on_each_pair's_order": {"agree": 3, "disagree": 3, "too_close_to_tell": 4}, "mean_difference": -1.34, "mean_absolute_difference_as_percent_of_the_mean_size": 46.1, "mean_absolute_difference_in_changes_between_members_as_percent_of_their_mean_size": 214.6}}}]}